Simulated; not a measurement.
{"formula": "Ti6C3ON2", "space_group": "C2/m", "property": "orbital make-up of the electronic states", "method": {"name": "r²SCAN, with Löwdin's projections of the states", "program": "our DFT code", "known_error": "In our tests on 61 crystals, our DFT code and VASP agreed within 0.05 eV on a centre and 1 point on a share nine times in ten, but another choice of orbitals often changes a share by 10 to 60% of itself, and typically moves a centre by 0.1 eV, or by 0.3 for an early metal's d and 0.7 for a metal's p."}, "notes": ["Our DFT code projects the states on free atoms' orbitals, made orthogonal by Löwdin's method, and our own script averages over energy, so counts and shares are approximate.", "A shell's centre is the mean energy of the middle 80% of its filled states, over all its element's atoms, and its marks are the means around their 10% and 90% points. Its count includes its share of the bonds, so a formally empty shell has one too.", "What a shell has below the lowest energy that is counted, as in the 2s bands of N, O and F, is left out, so its count can be short.", "Energies are from the Fermi level, and states are counted down to −12 eV. A shell may have gaps between its marks, so its centre is a mean and needn't be a level. Weight in a distant band can pull a mark far out, and the centre too.", "Densities of states are of both spins, and are converged to about 5%, except beside narrow peaks and in dips. Those at the Fermi level are averaged over about 0.1 eV, so beside a steep edge they take in its tail.", "The rest of the states lies in shells that aren't named, such as most elements' outer s, or in no orbital, as between the atoms. Most metals' empty p shells aren't projected on, so their neighbours' counts and shares take in part of that weight."], "structure": {"cell": {"a": 13.251, "b": 3.021, "c": 6.079, "beta": 103.71}, "sites": [["Ti", "4i", 0.1671, 0, 0.0835], ["Ti", "4i", 0.1717, 0, 0.5846], ["Ti", "4i", 0.4987, 0, 0.7642], ["C", "2a", 0, 0, 0], ["C", "4i", 0.3337, 0, 0.6657], ["O", "2c", 0, 0, 0.5], ["N", "4i", 0.3345, 0, 0.1702]], "relaxed_in": "r²SCAN", "starting_structure": "a calculated one from the Alexandria database"}, "values": {"filled_shells": {"Ti 3d": {"electrons_per_atom": 2.6, "centre_eV": -3.82, "lower_mark_eV": -7.8, "upper_mark_eV": -0.6}, "C 2p": {"electrons_per_atom": 3.4, "centre_eV": -3.85, "lower_mark_eV": -5.7, "upper_mark_eV": -2.4}, "O 2p": {"electrons_per_atom": 5.0, "centre_eV": -6.63, "lower_mark_eV": -7.5, "upper_mark_eV": -4.3}, "N 2p": {"electrons_per_atom": 4.2, "centre_eV": -5.1, "lower_mark_eV": -6.5, "upper_mark_eV": -3.1}}, "states_at_the_fermi_level_per_eV_per_atom": 0.32, "mean_states_per_eV_per_atom_in_ranges_from_the_fermi_level": {"−1.5 to 0 eV": 0.21, "−0.3 to 0 eV": 0.3, "0 to 0.3 eV": 0.34, "0 to 1.5 eV": 0.5}, "shares_at_the_fermi_level_percent": {"Ti 3d": 86, "C 2p": 5, "N 2p": 4, "O 2p": 2, "the rest": 2}, "states_at_the_fermi_level_per_eV_per_atom_of_its_element": {"Ti 3d": 0.55, "C 2p": 0.065, "O 2p": 0.094, "N 2p": 0.084}}, "ground_state": {"method": "r²SCAN", "program": "our DFT code", "energy_above_hull_meV_per_atom": 4, "magnetic_order": "none"}, "notes_on_the_results": {"notes": ["Within 1.5 eV of the Fermi level the density of states, per eV and atom and averaged over about 0.1 eV, is highest (0.85) at the upper end of that range. Within 1.5 eV of the Fermi level it is lowest (0.086) at the lower end of that range."]}, "run_times": {"this_property": ["Our DFT code, r²SCAN single point with density of states (12 atoms, 864 k-points, 5,324-point k-mesh for the density of states): 58 s on 16 vCPUs (AMD EPYC)."]}}